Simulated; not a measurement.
{"formula": "Rh5Ga4Sn", "space_group": "P4/mmm", "property": "orbital make-up of the electronic states", "method": {"name": "r²SCAN, with Löwdin's projections of the states", "program": "our DFT code", "known_error": "In our tests on 61 crystals, our DFT code and VASP agreed within 0.05 eV on a centre and 1 point on a share nine times in ten, but another choice of orbitals often changes a share by 10 to 60% of itself, and typically moves a centre by 0.1 eV, or by 0.3 for an early metal's d and 0.7 for a metal's p."}, "notes": ["Our DFT code projects the states on free atoms' orbitals, made orthogonal by Löwdin's method, and our own script averages over energy, so counts and shares are approximate.", "A shell's centre is the mean energy of the middle 80% of its filled states, over all its element's atoms, and its marks are the means around their 10% and 90% points. Its count includes its share of the bonds, so a formally empty shell has one too.", "Energies are from the Fermi level, and states are counted down to −12 eV, or −17 for Ga 4s, Ga 4p, Sn 5s and Sn 5p. A shell may have gaps between its marks, so its centre is a mean and needn't be a level. Weight in a distant band can pull a mark far out, and the centre too.", "Densities of states are of both spins, and are converged to about 5%, except beside narrow peaks and in dips. Those at the Fermi level are averaged over about 0.1 eV, so beside a steep edge they take in its tail.", "The rest of the states lies in shells that aren't named, such as most elements' outer s, or in no orbital, as between the atoms. Most metals' empty p shells aren't projected on, so their neighbours' counts and shares take in part of that weight.", "These states are calculated without spin–orbit coupling, which would split Sn 5p."], "values": {"filled_shells": {"Rh 4d": {"electrons_per_atom": 8.4, "centre_eV": -3.09, "lower_mark_eV": -5.6, "upper_mark_eV": -1.5}, "Ga 4s": {"electrons_per_atom": 1.0, "centre_eV": -8.17, "lower_mark_eV": -10.2, "upper_mark_eV": -4.7}, "Ga 4p": {"electrons_per_atom": 2.0, "centre_eV": -4.84, "lower_mark_eV": -8.8, "upper_mark_eV": -1.8}, "Sn 5s": {"electrons_per_atom": 1.2, "centre_eV": -8.79, "lower_mark_eV": -11.5, "upper_mark_eV": -2.8}, "Sn 5p": {"electrons_per_atom": 2.5, "centre_eV": -4.96, "lower_mark_eV": -9.2, "upper_mark_eV": -1.5}}, "states_at_the_fermi_level_per_eV_per_atom": 0.3, "mean_states_per_eV_per_atom_in_ranges_from_the_fermi_level": {"−1.5 to 0 eV": 0.32, "−0.3 to 0 eV": 0.26, "0 to 0.3 eV": 0.36, "0 to 1.5 eV": 0.45}, "shares_at_the_fermi_level_percent": {"Rh 4d": 64, "Ga 4p": 13, "Sn 5p": 8, "Ga 4s": 6, "Sn 5s": 3, "the rest": 5}, "states_at_the_fermi_level_per_eV_per_atom_of_its_element": {"Rh 4d": 0.39, "Ga 4s": 0.047, "Ga 4p": 0.1, "Sn 5s": 0.089, "Sn 5p": 0.25}}, "structure": {"cell": {"a": 2.997, "c": 15.841}, "sites": [["Rh", "1a", 0, 0, 0], ["Rh", "2g", 0, 0, 0.1893], ["Rh", "2g", 0, 0, 0.3815], ["Ga", "2h", 0.5, 0.5, 0.0955], ["Ga", "2h", 0.5, 0.5, 0.2873], ["Sn", "1d", 0.5, 0.5, 0.5]], "relaxed_in": "r²SCAN", "starting_structure": "a calculated one from the Alexandria database"}, "ground_state": {"method": "r²SCAN", "program": "our DFT code", "energy_above_hull_meV_per_atom": 44, "magnetic_order": "none"}, "notes_on_the_results": {"notes": ["Within 1.5 eV of the Fermi level the density of states, per eV and atom and averaged over about 0.1 eV, is highest (0.81) at the lower end of that range. Within 1.5 eV of the Fermi level it is lowest (0.23) at −0.30 eV."]}, "run_times": {"this_property": ["Our DFT code, r²SCAN single point with density of states (10 atoms, 432 k-points, 2,420-point k-mesh for the density of states): 18 s on 16 vCPUs (AMD EPYC)."]}}